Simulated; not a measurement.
{"series": "Hf0.5Zr0.5O2 with 2 Ca on cation sites and 2 anion vacancies, in a cell of 32 formula units, as a (001) film", "what_changes": "the strain", "about": "These values are gathered from the members' own records, and the series may have further members that aren't given here. A pair of members is compared in the methods that have both. The methods disagree on it if two put it in opposite orders, each by more than any stated margin, and it's otherwise too close to tell if one is within that margin. Signs are counted likewise. A percentage is null where the mean size is within the margin. Agreement between methods doesn't show that they're right.", "quantities": [{"quantity": "the monoclinic (P2₁/c) phase's energy over that of the polar phase in the film's named orientation, in meV per formula unit", "methods_and_checks": ["DFT, from structures that the learned potential PET-MAD proposed. Each semilocal functional has its own relaxations, and any other method is a single point on those of r²SCAN+rVV10. A film is a bulk cell, strained from its own composition's stress-free polar phase. This phase takes its lowest orientation on that plane in r²SCAN+rVV10, while the polar one that it's set against isn't turned. The other methods mostly keep that orientation, which needn't be their lowest. The nearest checks against measurements follow, for r²SCAN+rVV10. The tetragonal phase's energy over the monoclinic's at 0 K, against the heats of that change in hot HfO2 and ZrO2: 28% too high on 2 values (mark 30%); the change is 98% off. This missed our marks. Whether the dopants with which one lab found a high remanent polarisation (Y, La, Sr, Ba, Nd, Sm and Er) favour polar over monoclinic HfO2, at 6.25%, more than those with a low one (Al, Ga, In, Mg, Co and Ni): 42 of 42 pairs go the right way. This met our marks. The order within either group wasn't tested. Which way HfO2's phases move with more Y, Sr, Ba, Mg or Ce, against experiment: 5 of 6 go the right way. This met our marks. The wrong one is Mg's."], "members": [{"member": "-2%", "r²SCAN": -25.9, "PBEsol": -26.0, "LDA": -12.7, "HSE06": -33.0}, {"member": "0%", "r²SCAN": -33.1, "PBEsol": -35.3, "LDA": -24.0, "HSE06": -42.0}, {"member": "2%", "r²SCAN": -68.9, "PBEsol": -69.2, "LDA": -58.5, "HSE06": -79.1}]}, {"quantity": "the tetragonal (P4₂/nmc) phase's energy over that of the polar phase in the film's named orientation, in meV per formula unit", "methods_and_checks": ["DFT, from structures that the learned potential PET-MAD proposed. Each semilocal functional has its own relaxations, and any other method is a single point on those of r²SCAN+rVV10. A film is a bulk cell, strained from its own composition's stress-free polar phase. This phase takes its lowest orientation on that plane in r²SCAN+rVV10, while the polar one that it's set against isn't turned. The other methods mostly keep that orientation, which needn't be their lowest. The nearest checks against measurements follow, for r²SCAN+rVV10. The tetragonal phase's energy over the monoclinic's at 0 K, against the heats of that change in hot HfO2 and ZrO2: 28% too high on 2 values (mark 30%); the change is 98% off. This missed our marks. Whether the dopants with which one lab found a high remanent polarisation (Y, La, Sr, Ba, Nd, Sm and Er) favour polar over monoclinic HfO2, at 6.25%, more than those with a low one (Al, Ga, In, Mg, Co and Ni): 42 of 42 pairs go the right way. This met our marks. The order within either group wasn't tested. Which way HfO2's phases move with more Y, Sr, Ba, Mg or Ce, against experiment: 5 of 6 go the right way. This met our marks. The wrong one is Mg's."], "members": [{"member": "-2%", "note": "Its own record lists a doubt. The cell that is listed as tetragonal is so only on average. It has distorted with the cell's own period, and only 40% of the Hf and Zr that could have eight bonds keep them. An undistorted tetragonal phase would lie higher.", "r²SCAN": -17.8, "PBEsol": -22.2, "LDA": -34.0, "HSE06": -23.0}, {"member": "0%", "note": "Its own record lists a doubt. The cell that is listed as tetragonal is so only on average. It has distorted with the cell's own period, and only 44% of the Hf and Zr that could have eight bonds keep them. An undistorted tetragonal phase would lie higher.", "r²SCAN": -2.0, "PBEsol": -4.6, "LDA": -13.5, "HSE06": -4.5}, {"member": "2%", "note": "Its own record lists a doubt. The cell that is listed as tetragonal is so only on average. It has distorted with the cell's own period, and only 31% of the Hf and Zr that could have eight bonds keep them. An undistorted tetragonal phase would lie higher.", "r²SCAN": -0.6, "PBEsol": -0.6, "LDA": -3.8, "HSE06": -2.2}]}, {"quantity": "the best-oriented polar phase's energy over that of the polar phase in the film's named orientation, in meV per formula unit", "methods_and_checks": ["DFT, from structures that the learned potential PET-MAD proposed. Each semilocal functional has its own relaxations, and any other method is a single point on those of r²SCAN+rVV10. A film is a bulk cell, strained from its own composition's stress-free polar phase. This phase takes its lowest orientation on that plane in r²SCAN+rVV10, while the polar one that it's set against isn't turned. The other methods mostly keep that orientation, which needn't be their lowest. The nearest checks against measurements follow, for r²SCAN+rVV10. The tetragonal phase's energy over the monoclinic's at 0 K, against the heats of that change in hot HfO2 and ZrO2: 28% too high on 2 values (mark 30%); the change is 98% off. This missed our marks. Whether the dopants with which one lab found a high remanent polarisation (Y, La, Sr, Ba, Nd, Sm and Er) favour polar over monoclinic HfO2, at 6.25%, more than those with a low one (Al, Ga, In, Mg, Co and Ni): 42 of 42 pairs go the right way. This met our marks. The order within either group wasn't tested. Which way HfO2's phases move with more Y, Sr, Ba, Mg or Ce, against experiment: 5 of 6 go the right way. This met our marks. The wrong one is Mg's."], "members": [{"member": "-2%", "r²SCAN+rVV10": -25.1, "r²SCAN": -24.1, "PBEsol": -23.7, "LDA": -25.1, "HSE06": -27.9}, {"member": "0%", "r²SCAN+rVV10": 0.0, "r²SCAN": 0.0, "PBEsol": 0.0, "LDA": 0.0, "HSE06": 0.0}, {"member": "2%", "r²SCAN+rVV10": -18.1, "r²SCAN": -17.6, "PBEsol": -16.9, "LDA": -17.3, "HSE06": -16.1}], "agreement": {"margin": 2.0, "all methods": {"on_each_member's_sign": {"agree": 2, "disagree": 0, "too_close_to_tell": 1}, "on_each_pair's_order": {"agree": 3, "disagree": 0}}, "r²SCAN against r²SCAN+rVV10": {"on_each_member's_sign": {"agree": 2, "disagree": 0, "too_close_to_tell": 1}, "on_each_pair's_order": {"agree": 3, "disagree": 0}, "mean_difference": 0.5, "mean_absolute_difference_as_percent_of_the_mean_size": 3.5, "mean_absolute_difference_in_changes_between_members_as_percent_of_their_mean_size": 4.0}, "PBEsol against r²SCAN+rVV10": {"on_each_member's_sign": {"agree": 2, "disagree": 0, "too_close_to_tell": 1}, "on_each_pair's_order": {"agree": 3, "disagree": 0}, "mean_difference": 0.867, "mean_absolute_difference_as_percent_of_the_mean_size": 6.0, "mean_absolute_difference_in_changes_between_members_as_percent_of_their_mean_size": 5.6}, "LDA against r²SCAN+rVV10": {"on_each_member's_sign": {"agree": 2, "disagree": 0, "too_close_to_tell": 1}, "on_each_pair's_order": {"agree": 3, "disagree": 0}, "mean_difference": 0.267, "mean_absolute_difference_as_percent_of_the_mean_size": 1.9, "mean_absolute_difference_in_changes_between_members_as_percent_of_their_mean_size": 3.2}, "HSE06 against r²SCAN+rVV10": {"on_each_member's_sign": {"agree": 2, "disagree": 0, "too_close_to_tell": 1}, "on_each_pair's_order": {"agree": 3, "disagree": 0}, "mean_difference": -0.267, "mean_absolute_difference_as_percent_of_the_mean_size": 11.1, "mean_absolute_difference_in_changes_between_members_as_percent_of_their_mean_size": 19.1}}}, {"quantity": "the polar phase's gap, in eV", "methods_and_checks": ["DFT, from structures that the learned potential PET-MAD proposed. Each semilocal functional has its own relaxations, and any other method is a single point on those of r²SCAN+rVV10. A film is a bulk cell, strained from its own composition's stress-free polar phase. The gap counts a defect's level. The nearest checks against measurements follow. The HSE06 gap, against a film of Hf0.5Zr0.5O2: 6% too high on 1 value (mark 10%). This met our marks."], "members": [{"member": "-2%", "r²SCAN+rVV10": 4.02, "r²SCAN": 4.09, "PBEsol": 3.6, "LDA": 3.58, "HSE06": 5.16}, {"member": "0%", "r²SCAN+rVV10": 3.95, "r²SCAN": 4.03, "PBEsol": 3.55, "LDA": 3.52, "HSE06": 5.09}, {"member": "2%", "r²SCAN+rVV10": 3.89, "r²SCAN": 3.97, "PBEsol": 3.5, "LDA": 3.46, "HSE06": 5.03}], "agreement": {"margin": 0.03, "all methods": {"on_each_member's_sign": {"agree": 3, "disagree": 0}, "on_each_pair's_order": {"agree": 3, "disagree": 0}}, "r²SCAN against r²SCAN+rVV10": {"on_each_member's_sign": {"agree": 3, "disagree": 0}, "on_each_pair's_order": {"agree": 3, "disagree": 0}, "mean_difference": 0.0767, "mean_absolute_difference_as_percent_of_the_mean_size": 1.9, "mean_absolute_difference_in_changes_between_members_as_percent_of_their_mean_size": 7.7}, "PBEsol against r²SCAN+rVV10": {"on_each_member's_sign": {"agree": 3, "disagree": 0}, "on_each_pair's_order": {"agree": 3, "disagree": 0}, "mean_difference": -0.403, "mean_absolute_difference_as_percent_of_the_mean_size": 10.2, "mean_absolute_difference_in_changes_between_members_as_percent_of_their_mean_size": 23.1}, "LDA against r²SCAN+rVV10": {"on_each_member's_sign": {"agree": 3, "disagree": 0}, "on_each_pair's_order": {"agree": 3, "disagree": 0}, "mean_difference": -0.433, "mean_absolute_difference_as_percent_of_the_mean_size": 11.0, "mean_absolute_difference_in_changes_between_members_as_percent_of_their_mean_size": 7.7}, "HSE06 against r²SCAN+rVV10": {"on_each_member's_sign": {"agree": 3, "disagree": 0}, "on_each_pair's_order": {"agree": 3, "disagree": 0}, "mean_difference": 1.14, "mean_absolute_difference_as_percent_of_the_mean_size": 28.8, "mean_absolute_difference_in_changes_between_members_as_percent_of_their_mean_size": 0.0}}}, {"quantity": "the barrier to uniform reversal across the cation planes, in meV per formula unit", "methods_and_checks": ["DFT, from structures that the learned potential PET-MAD proposed. Each semilocal functional has its own relaxations, and any other method is a single point on those of r²SCAN+rVV10. A film is a bulk cell, strained from its own composition's stress-free polar phase. A barrier is its top over the starting state, so it leaves out the larger climb from any lower structure on the way. Barriers have no measured values. The nearest checks against measurements follow, for r²SCAN+rVV10. The steepest slope of a uniform reversal's energy against its polarisation, on the route where it's least, against the coercive fields along c of (111) HfO2 films with Ce, Y or Zr: 7.7 times as large on 5 values (mark 50%). This missed our marks. Films switch by nuclei and moving walls."], "members": [{"member": "-2%", "r²SCAN+rVV10": 124.1, "r²SCAN": 134.3, "PBEsol": 122.6, "LDA": 121.8, "HSE06": 146.4}, {"member": "0%", "r²SCAN+rVV10": 144.5, "r²SCAN": 153.5, "PBEsol": 144.6, "LDA": 143.8, "HSE06": 168.3}, {"member": "2%", "r²SCAN+rVV10": 144.7, "r²SCAN": 158.7, "PBEsol": 144.2, "LDA": 137.2, "HSE06": 174.4}], "agreement": {"margin": 2.0, "all methods": {"on_each_member's_sign": {"agree": 3, "disagree": 0}, "on_each_pair's_order": {"agree": 2, "disagree": 1}}, "r²SCAN against r²SCAN+rVV10": {"on_each_member's_sign": {"agree": 3, "disagree": 0}, "on_each_pair's_order": {"agree": 2, "disagree": 0, "too_close_to_tell": 1}, "mean_difference": 11.1, "mean_absolute_difference_as_percent_of_the_mean_size": 8.0, "mean_absolute_difference_in_changes_between_members_as_percent_of_their_mean_size": 24.3}, "PBEsol against r²SCAN+rVV10": {"on_each_member's_sign": {"agree": 3, "disagree": 0}, "on_each_pair's_order": {"agree": 2, "disagree": 0, "too_close_to_tell": 1}, "mean_difference": -0.633, "mean_absolute_difference_as_percent_of_the_mean_size": 0.5, "mean_absolute_difference_in_changes_between_members_as_percent_of_their_mean_size": 7.8}, "LDA against r²SCAN+rVV10": {"on_each_member's_sign": {"agree": 3, "disagree": 0}, "on_each_pair's_order": {"agree": 2, "disagree": 0, "too_close_to_tell": 1}, "mean_difference": -3.5, "mean_absolute_difference_as_percent_of_the_mean_size": 2.5, "mean_absolute_difference_in_changes_between_members_as_percent_of_their_mean_size": 33.0}, "HSE06 against r²SCAN+rVV10": {"on_each_member's_sign": {"agree": 3, "disagree": 0}, "on_each_pair's_order": {"agree": 2, "disagree": 0, "too_close_to_tell": 1}, "mean_difference": 25.3, "mean_absolute_difference_as_percent_of_the_mean_size": 18.3, "mean_absolute_difference_in_changes_between_members_as_percent_of_their_mean_size": 35.9}}}, {"quantity": "the barrier on the lowest free path found, in meV per formula unit", "methods_and_checks": ["DFT, from structures that the learned potential PET-MAD proposed. Each semilocal functional has its own relaxations, and any other method is a single point on those of r²SCAN+rVV10. A film is a bulk cell, strained from its own composition's stress-free polar phase. A barrier is its top over the starting state, so it leaves out the larger climb from any lower structure on the way. On a free path the rows of atoms needn't reverse in step, so its barrier depends on the cell's size. The main method is r²SCAN+rVV10. The other methods have only the saddle that is highest in the main one. Barriers have no measured values. The nearest checks against measurements follow, for r²SCAN+rVV10. The steepest slope of a uniform reversal's energy against its polarisation, on the route where it's least, against the coercive fields along c of (111) HfO2 films with Ce, Y or Zr: 7.7 times as large on 5 values (mark 50%). This missed our marks. Films switch by nuclei and moving walls."], "members": [{"member": "-2%", "note": "Not every route had a reversed state to search towards. Its own record lists a doubt. In PET-MAD the free path passes through a structure 28 meV per formula unit below both polar states. The barrier that is given counts from the start, and the climb out of that structure is larger.", "r²SCAN+rVV10": 17.3, "r²SCAN": 18.2, "PBEsol": 17.4, "LDA": 19.2, "HSE06": 20.6}, {"member": "0%", "note": "Its own record lists a doubt. In PET-MAD the free path passes through a structure 32 meV per formula unit below both polar states. The barrier that is given counts from the start, and the climb out of that structure is larger.", "r²SCAN+rVV10": 31.2, "r²SCAN": 30.5, "PBEsol": 28.2, "LDA": 30.8, "HSE06": 32.1}, {"member": "2%", "note": "Its rows are in step at its top. Not every route had a reversed state to search towards. Its own record lists a doubt. The structure found as the free path's top lies no higher than an end of its path in HSE06 (25.6 meV per formula unit), so it's no top there, and isn't given as a barrier.", "r²SCAN+rVV10": 32.0, "r²SCAN": 26.7, "PBEsol": 30.7, "LDA": 38.4}], "agreement": {"margin": 2.0, "all methods": {"on_each_member's_sign": {"agree": 3, "disagree": 0}, "on_each_pair's_order": {"agree": 2, "disagree": 1}}, "r²SCAN against r²SCAN+rVV10": {"on_each_member's_sign": {"agree": 3, "disagree": 0}, "on_each_pair's_order": {"agree": 2, "disagree": 0, "too_close_to_tell": 1}, "mean_difference": -1.7, "mean_absolute_difference_as_percent_of_the_mean_size": 8.6, "mean_absolute_difference_in_changes_between_members_as_percent_of_their_mean_size": 42.2}, "PBEsol against r²SCAN+rVV10": {"on_each_member's_sign": {"agree": 3, "disagree": 0}, "on_each_pair's_order": {"agree": 2, "disagree": 0, "too_close_to_tell": 1}, "mean_difference": -1.4, "mean_absolute_difference_as_percent_of_the_mean_size": 5.5, "mean_absolute_difference_in_changes_between_members_as_percent_of_their_mean_size": 21.1}, "LDA against r²SCAN+rVV10": {"on_each_member's_sign": {"agree": 3, "disagree": 0}, "on_each_pair's_order": {"agree": 2, "disagree": 0, "too_close_to_tell": 1}, "mean_difference": 2.63, "mean_absolute_difference_as_percent_of_the_mean_size": 10.8, "mean_absolute_difference_in_changes_between_members_as_percent_of_their_mean_size": 46.3}, "HSE06 against r²SCAN+rVV10": {"on_each_member's_sign": {"agree": 2, "disagree": 0}, "on_each_pair's_order": {"agree": 1, "disagree": 0}, "mean_difference": 2.1, "mean_absolute_difference_as_percent_of_the_mean_size": 8.7, "mean_absolute_difference_in_changes_between_members_as_percent_of_their_mean_size": 17.3}}}, {"quantity": "the polarisation that reverses across the cation planes, in μC/cm²", "methods_and_checks": ["DFT, from structures that the learned potential PET-MAD proposed. Each semilocal functional has its own relaxations, and any other method is a single point on those of r²SCAN+rVV10. A film is a bulk cell, strained from its own composition's stress-free polar phase. The nearest checks against measurements follow, for r²SCAN+rVV10. The polarisation by the tetragonal route, against spontaneous ones inferred from Y-doped HfO2 films: 12% off on 3 values (mark 20%). This met our marks. That polarisation, against √3 times the remanent one of (111) HfO2 films with Ce, Y or Zr: 2.1 times as large on 5 values (mark 20%); the changes are 46% off; 2 of 2 go the right way. This missed our marks. A remanent value counts only the part of a film that is polar and switches."], "members": [{"member": "-2%", "r²SCAN+rVV10": 63.7, "r²SCAN": 64.1, "PBEsol": 63.6, "LDA": 65.1}, {"member": "0%", "r²SCAN+rVV10": 64.1, "r²SCAN": 65.0, "PBEsol": 63.9, "LDA": 64.3}, {"member": "2%", "r²SCAN+rVV10": 66.1, "r²SCAN": 67.9, "PBEsol": 65.8, "LDA": 64.5}], "agreement": {"margin": 0.3, "all methods": {"on_each_member's_sign": {"agree": 3, "disagree": 0}, "on_each_pair's_order": {"agree": 0, "disagree": 2, "too_close_to_tell": 1}}, "r²SCAN against r²SCAN+rVV10": {"on_each_member's_sign": {"agree": 3, "disagree": 0}, "on_each_pair's_order": {"agree": 3, "disagree": 0}, "mean_difference": 1.03, "mean_absolute_difference_as_percent_of_the_mean_size": 1.6, "mean_absolute_difference_in_changes_between_members_as_percent_of_their_mean_size": 58.3}, "PBEsol against r²SCAN+rVV10": {"on_each_member's_sign": {"agree": 3, "disagree": 0}, "on_each_pair's_order": {"agree": 2, "disagree": 0, "too_close_to_tell": 1}, "mean_difference": -0.2, "mean_absolute_difference_as_percent_of_the_mean_size": 0.3, "mean_absolute_difference_in_changes_between_members_as_percent_of_their_mean_size": 8.3}, "LDA against r²SCAN+rVV10": {"on_each_member's_sign": {"agree": 3, "disagree": 0}, "on_each_pair's_order": {"agree": 0, "disagree": 2, "too_close_to_tell": 1}, "mean_difference": 0.0, "mean_absolute_difference_as_percent_of_the_mean_size": 1.7, "mean_absolute_difference_in_changes_between_members_as_percent_of_their_mean_size": 125.0}}}]}